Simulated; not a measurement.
{"formula": "Ag2HgSnS4", "space_group": "I-42m", "property": "Raman spectrum", "method": {"name": "harmonic modes at Γ, from force constants by displacements in r²SCAN+rVV10, and Born charges and Raman tensors by perturbation theory in r²SCAN, with Placzek's formula for a powder's areas at 532 nm and 300 K, off resonance", "program": "The DFT code, with our own scripts for the modes, their symmetries and their areas", "known_error": "In our tests on 40 insulators, half of 110 measured Raman lines were met within 1.4%, and nine in ten within 7%."}, "notes": ["Strongest means of largest area. Widths aren't calculated, and a narrow line may stand taller.", "Only a few kinds of bond are examined in naming a mode's motion, so it may also stretch others.", "The values leave out spin–orbit coupling.", "The remaining notes are on the crystal's structure and ground state.", "r²SCAN+rVV10 puts Cu's and Ag's filled d levels too high, so such a compound's gap is typically 0.6 to 1.1 eV too narrow, and can close."], "caution": "Some of these results are doubtful; see the notes after them.", "structure": {"cell": {"a": 5.719, "c": 11.889}, "sites": [["Ag", "4d", 0, 0.5, 0.25], ["Hg", "2a", 0, 0, 0], ["Sn", "2b", 0, 0, 0.5], ["S", "8i", 0.2385, 0.2385, 0.3772]], "relaxed_in": "r²SCAN+rVV10", "starting_structure": "a calculated one from the Alexandria database"}, "values": {"lines_allowed_by_symmetry": 14, "strongest_line_cm-1": null, "strongest_line_percent_of_area": null, "strongest_line_efficiency_1e-9_per_cm_per_sr": null, "total_efficiency_1e-9_per_cm_per_sr": null, "lines": [{"frequency_cm-1": 18, "symmetry": "E", "area_percent_of_strongest": null, "kinetic_energy_and_motion": "Ag 47%, Hg 43%"}, {"frequency_cm-1": 39, "symmetry": "B1", "area_percent_of_strongest": null, "kinetic_energy_and_motion": "Ag 90%"}, {"frequency_cm-1": 40, "symmetry": "B2", "area_percent_of_strongest": null, "kinetic_energy_and_motion": "Hg 59%, Sn 28%"}, {"frequency_cm-1": 56, "symmetry": "E", "area_percent_of_strongest": null, "kinetic_energy_and_motion": "Ag 71%, Sn 20%"}, {"frequency_cm-1": 108, "symmetry": "E", "area_percent_of_strongest": null, "kinetic_energy_and_motion": "Ag 33%, Sn 32%, Hg 22%"}, {"frequency_cm-1": 121, "symmetry": "B2", "area_percent_of_strongest": null, "kinetic_energy_and_motion": "Ag 62%, Sn 25%"}, {"frequency_cm-1": 197, "symmetry": "E", "area_percent_of_strongest": null, "kinetic_energy_and_motion": "S 78%; stretches Ag–S"}, {"frequency_cm-1": 232, "symmetry": "B2", "area_percent_of_strongest": null, "kinetic_energy_and_motion": "S 85%"}, {"frequency_cm-1": 238, "symmetry": "E", "area_percent_of_strongest": null, "kinetic_energy_and_motion": "S 92%"}, {"frequency_cm-1": 263, "symmetry": "B1", "area_percent_of_strongest": null, "kinetic_energy_and_motion": "S 90%; stretches Ag–S"}, {"frequency_cm-1": 265, "symmetry": "A1", "area_percent_of_strongest": null, "kinetic_energy_and_motion": "S 100%"}, {"frequency_cm-1": 324, "symmetry": "E", "area_percent_of_strongest": null, "kinetic_energy_and_motion": "S 81%, Sn 18%; stretches Sn–S"}, {"frequency_cm-1": 324, "symmetry": "A1", "area_percent_of_strongest": null, "kinetic_energy_and_motion": "S 100%; stretches Sn–S"}, {"frequency_cm-1": 341, "symmetry": "B2", "area_percent_of_strongest": null, "kinetic_energy_and_motion": "S 79%, Sn 21%; stretches Sn–S"}], "optical_modes_by_where_symmetry_allows_them": {"Raman": "2A1 + 2B1", "Raman and infrared": "4B2 + 6E", "neither Raman nor infrared": "A2"}, "mean_electronic_permittivity": null}, "ground_state": {"method": "r²SCAN+rVV10", "program": "dft", "energy_above_hull_meV_per_atom": 21, "magnetic_order": "none"}, "notes_on_the_results": {"notes": ["In r²SCAN+rVV10 the crystal has almost no gap, so any laser would be in resonance.", "In r²SCAN+rVV10 the least direct gap is only 0.27 eV, under our limit of 0.3 eV, below which the response to a field may not be converged.", "In r²SCAN+rVV10 the least direct gap is only 0.27 eV, under our limit of 0.7 eV, below which a response of third order depends strongly on the gap, and may not be converged. So the lines' areas, the permittivity and any longitudinal frequency are unsettled, and nothing that rests on them counts as a value.", "Its lines under 50 cm⁻¹ aren't counted among the strongest, in the shares or in the efficiencies. They lie close to the laser's own line, and their areas go nearly as the inverse square of an unsure frequency. As calculated, and in percent of the strongest line above 50 cm⁻¹, those areas are 5 at 18, 5 at 39 and 12 at 40 cm⁻¹.", "By the unsettled areas, the line of largest area above 50 cm⁻¹, at 324 cm⁻¹ and of symmetry A1, has an efficiency of 62436 × 10⁻⁹ per cm and steradian, and 58% of the area of all the transverse lines above 50 cm⁻¹. Together, they have 108454 × 10⁻⁹ per cm and steradian.", "In the vibration at 324 cm⁻¹, with the largest move of an atom taken as 0.1 Å, the first-order changes of length include +0.10 Å for Sn–S (2.42 Å long), −0.04 Å for Ag–S (2.53 Å long) and −0.03 Å for Hg–S (2.57 Å long).", "With a least direct gap of only 0.27 eV in r²SCAN+rVV10, the Raman strengths are rough, and in our test a gap of 1.2 eV gave ZnO the wrong strongest line. They grow fast as a gap narrows, so any error in the gap shows in them, and a laser of 2.33 eV that is near the real gap, or above it, gives other strengths, by resonance.", "The lowest frequency is too near zero to tell whether the crystal would distort, since for such a vibration a real one under 20 cm⁻¹ can't be told from an imaginary one.", "Polar modes are given at their transverse frequencies, with only the Raman area that is scattered within about 15 cm⁻¹ of those. Their longitudinal and oblique waves scatter at other frequencies, up to 351 cm⁻¹, and are left out of the lines, the total and the shares.", "A separate calculation of its harmonic spectrum, by frozen waves, found no imaginary mode at its own wavevectors."]}, "run_times": {"this_property": ["r²SCAN+rVV10 finite-difference Γ-point phonons with their ground state, 2 runs (8 atoms): 75 s (200 k-points) and 4.2 min (864 k-points) on 16 vCPUs (AMD EPYC).", "r²SCAN DFPT permittivity and Born charges with their ground state (8 atoms, 200 k-points, further k-points of its own for the field's response): 71 s on 16 vCPUs (AMD EPYC).", "r²SCAN DFPT Raman tensors and χ⁽²⁾ with their ground state (8 atoms, 4×4×4 k-mesh, 8×8×8 k-mesh for the density and further k-points of its own for the field's response): 11 min on 16 vCPUs (AMD EPYC).", "Together these used 4.6 vCPU-hours."]}}